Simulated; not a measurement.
{"formula": "InSnSb2", "space_group": "R-3m", "property": "orbital make-up of the electronic states", "method": {"name": "r²SCAN+rVV10, with Löwdin's projections of the states", "program": "our DFT code", "known_error": "In our tests on 61 crystals, our DFT code and VASP agreed within 0.05 eV on a centre and 1 point on a share nine times in ten, but another choice of orbitals often changes a share by 10 to 60% of itself, and typically moves a centre by 0.1 eV, or by 0.3 for an early metal's d and 0.7 for a metal's p."}, "notes": ["Our DFT code projects the states on free atoms' orbitals, made orthogonal by Löwdin's method, and our own script averages over energy, so counts and shares are approximate.", "A shell's centre is the mean energy of the middle 80% of its filled states, over all its element's atoms, and its marks are the means around their 10% and 90% points. Its count includes its share of the bonds, so a formally empty shell has one too.", "Energies are from the Fermi level, and states are counted down to −17 eV. A shell may have gaps between its marks, so its centre is a mean and needn't be a level. Weight in a distant band can pull a mark far out, and the centre too.", "Densities of states are of both spins, and are converged to about 5%, except beside narrow peaks and in dips. Those at the Fermi level are averaged over about 0.1 eV, so beside a steep edge they take in its tail.", "The rest of the states lies in shells that aren't named, such as most elements' outer s, or in no orbital, as between the atoms.", "These states are calculated without spin–orbit coupling, which would split In 5p, Sb 5p and Sn 5p."], "values": {"filled_shells": {"In 5s": {"electrons_per_atom": 1.3, "centre_eV": -5.17, "lower_mark_eV": -9.5, "upper_mark_eV": -1.5}, "In 5p": {"electrons_per_atom": 1.8, "centre_eV": null, "lower_mark_eV": null, "upper_mark_eV": -0.7}, "Sn 5s": {"electrons_per_atom": 1.6, "centre_eV": -6.88, "lower_mark_eV": -10.6, "upper_mark_eV": -2.1}, "Sn 5p": {"electrons_per_atom": 2.3, "centre_eV": null, "lower_mark_eV": null, "upper_mark_eV": -0.8}, "Sb 5s": {"electrons_per_atom": 1.6, "centre_eV": -9.01, "lower_mark_eV": -11.0, "upper_mark_eV": -3.9}, "Sb 5p": {"electrons_per_atom": 3.4, "centre_eV": -2.7, "lower_mark_eV": -6.5, "upper_mark_eV": -0.5}}, "states_at_the_fermi_level_per_eV_per_atom": 0.53, "mean_states_per_eV_per_atom_in_ranges_from_the_fermi_level": {"−1.5 to 0 eV": 0.57, "−0.3 to 0 eV": 0.57, "0 to 0.3 eV": 0.43, "0 to 1.5 eV": 0.4}, "shares_at_the_fermi_level_percent": {"Sb 5p": 66, "In 5p": 10, "Sn 5p": 10, "Sn 5s": 5, "In 5s": 5, "Sb 5s": 3, "the rest": 2}, "states_at_the_fermi_level_per_eV_per_atom_of_its_element": {"In 5s": 0.098, "In 5p": 0.21, "Sn 5s": 0.1, "Sn 5p": 0.21, "Sb 5s": 0.031, "Sb 5p": 0.71}}, "structure": {"cell": {"a": 4.292, "c": 21.125}, "sites": [["In", "3a", 0, 0, 0], ["Sn", "3b", 0, 0, 0.5], ["Sb", "6c", 0, 0, 0.2502]], "relaxed_in": "r²SCAN+rVV10", "starting_structure": "a calculated one from the Alexandria database"}, "ground_state": {"method": "r²SCAN+rVV10", "program": "our DFT code", "energy_above_hull_meV_per_atom": 73, "magnetic_order": "none"}, "notes_on_the_results": {"notes": ["Part of In 5p lies far down, among the s bands, which pull its lower mark down to −10.2 eV, and can pull its centre too, which comes out at −4.17 eV, so neither is given as a value.", "Part of Sn 5p lies far down, among the s bands, which pull its lower mark down to −9.7 eV, and can pull its centre too, which comes out at −3.48 eV, so neither is given as a value.", "Within 1.5 eV of the Fermi level the density of states, per eV and atom and averaged over about 0.1 eV, is highest (0.60) at −0.70 eV. Within 1.5 eV of the Fermi level it is lowest (0.30) at +0.40 eV."]}, "run_times": {"this_property": ["Our DFT code, r²SCAN+rVV10 single point with density of states (4 atoms, 10×10×10 k-mesh, 18×18×18 k-mesh for the density of states): 16 s on 16 vCPUs (Intel Xeon)."]}}